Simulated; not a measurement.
{"property": "adsorption energy", "adsorbate": "SiH(NMe2)3", "adsorbate_name": "tris(dimethylamino)silane", "adsorbate_formula": "C6H19N3Si", "surface": "bare cubic TaN(100), distorted", "series": ["Adsorption of the dimethylaminosilanes on bare cubic TaN(100), distorted, changing the number of amino groups"], "definition": "The energy of the slab with one adsorbate, less those of the relaxed clean slab and the free adsorbate, so that a negative one means binding. It has no zero-point, thermal or spin–orbit term.", "method": "Plane-wave PAW DFT, with a dipole correction and Gaussian smearing of 0.2 eV, extrapolated to none. r²SCAN+rVV10 relaxed the slabs at a cutoff of 570 eV with a Γ-centred 3×3 mesh. rev-vdW-DF2 and vdW-DF2 each relaxed the lowest structure and its references again, with no search of its own (so a looser form may be lower in it) and with the slab scaled to its own lattice, at 510 eV (570 for vdW-DF2). The free adsorbate is in a box, at Γ with 0.01 eV of smearing, relaxed from a conformer that the learned potential OrbMol chose. The DFT code's cutoffs are the middle of a smooth edge, and its single points have its search for lower electronic states. The slab's runs have no spin.", "slab": "The slab was cut from the bulk crystal, with 3 atomic layers. The lowest is held at the bulk's places. The best arrangements from annealing with the learned potential PET-MAD-S were at most 0.01 eV lower in DFT. Its cell has 48 Ta and 48 N, and one adsorbate on one side, which is 0.65 per nm².", "search": "The learned potential PET-MAD with D3 and another learned potential proposed poses from 240 starts and 48 further moves. DFT took a few steps in 10 trials, and went on to relax 3. The search was for the whole molecule, and didn't look for its reactions, whose products may lie much lower. Starts were put in contact, so a barrier may lie between the gas and a structure here.", "known_errors": "Against 5 measured energies of small molecules on RuO₂, IrO₂ and TiN, r²SCAN+rVV10 failed our check. It missed them by 0.47 eV on average (41% of their mean), mostly binding too strongly. The other methods' errors in the energies were 31% in rev-vdW-DF2, 17% in vdW-DF2 and 36% in RPBE. None of those adsorbates had Si. Against the RPA on its own structures, on Cu, Ru, Mo and TiN, r²SCAN+rVV10 bound molecules more strongly by 0.42 eV on average (44%, in 38 cases), and atoms and radicals by 0.45 eV (12%, in 17). rev-vdW-DF2 did so by 21% and 13%. In 70 random cases, two searches that were at least as thorough as this one differed by over 0.05 eV in five (by up to 1.2 eV, or about 50%), and in a sixth only one of them found a minimum with the molecule whole. So a lower structure is missed in a few per cent or more. In 25 cases, 1.3 to 2 times the area moved the energy by 0.02 eV on average (1%), and 0.19 at most. On ten metallic faces two more held layers moved CO's and O's energies by 0.06 eV on average (2%), and by 0.13 at most. ", "notes": ["Real cubic TaN has vacancies. This perfect, thin slab distorts, which lifts one top N in four and lowers the energy by about 0.17 eV for each top Ta. That pattern is this cell's, not a measured one, and an adsorbate can change it.", "The energies here count from a higher, metastable form."], "adsorption_energy_eV": {"r²SCAN+rVV10": -2.48, "rev-vdW-DF2": -2.09, "vdW-DF2": -1.37}, "agreement": "The 3 functionals agree on the sign. They span 1.11 eV, or 45% of r²SCAN+rVV10's value.", "log10_of_the_desorption_rate_per_s": {"about": "Only an estimate, which takes the binding energy for the barrier. Its prefactor of 1e16 per second is assumed, and could be off by two or three powers of ten. Each 0.1 eV of error in the energy is about another, and r²SCAN+rVV10 mostly binds too strongly, so the true rate is probably higher, and may lie outside the range. A reaction may come first.", "150 °C": {"r²SCAN+rVV10": -14, "range_over_the_functionals": [-14, 0]}, "300 °C": {"r²SCAN+rVV10": -6, "range_over_the_functionals": [-6, 4]}}, "in_r²SCAN+rVV10": {"geometry": {"about": "A bond here is a distance within 0.4 Å of the sum of two covalent radii, or 0.3 Å with H.", "binding": "2 of its N are each bonded to 1 Ta of the surface; its Si is bonded to 1 N of the surface; 1 of its H is bonded to 1 Ta of the surface.", "bonds_to_the_surface": {"adsorbate N (which had bonds to 2 C and 1 Si) to surface Ta (which had 5 N among its neighbours)": {"ang": [2.28, 2.29], "bond_index_ICOBI": [0.46, 0.45]}, "adsorbate Si (which had bonds to 1 H and 3 N) to surface N (which had bonds to 5 Ta)": {"ang": [1.79], "bond_index_ICOBI": [0.72]}, "adsorbate H (which had bonds to 1 Si) to surface Ta (which had 5 N among its neighbours)": {"ang": [2.05], "bond_index_ICOBI": [0.2]}}, "height_of_its_lowest_N_over_the_outermost_N_ang": 1.65, "its_most_changed_bonds_free_and_adsorbed_ang": {"Si–N": [[1.716, 1.984], [1.718, 1.97], [1.713, 1.76]], "Si–H": [[1.49, 1.557]], "C–N": [[1.445, 1.476], [1.447, 1.476], [1.446, 1.47], [1.449, 1.47]]}, "largest_move_in_the_slab_but_for_H_ang": {"N": 0.25}, "shortest_distance_to_its_periodic_images_ang": 5.91}, "parts_of_the_energy_eV": {"straining_the_slab": 0.49, "straining_the_adsorbate": 3.5, "between_its_periodic_images_without_the_slab": 0.0, "joining_the_two_in_those_shapes": -6.47}, "rVV10's_term_within_the_whole_eV": -0.96, "bader_charges_e": {"net_on_the_adsorbate's_atoms": 0.06, "at_its_closest_bonds_before_and_after": {"adsorbate N (which had bonds to 2 C and 1 Si)": [-1.54, -1.35], "adsorbate Si (which had bonds to 1 H and 3 N)": [3.12, 3.01], "surface N (which had bonds to 5 Ta)": [-1.67, -1.88], "adsorbate H (which had bonds to 1 Si)": [-0.72, -0.7]}}, "dipole_of_the_free_adsorbate_debye": 0.69, "work_function_clean_and_covered_eV": [3.35, 2.72], "d_band_centre_of_the_clean_site_from_the_fermi_level_eV": {"Ta": 0.54}, "other_relaxed_structures": [{"binding": "2 of its N are each bonded to 1 Ta of the surface.", "closest_bonds": ["adsorbate N (which had bonds to 2 C and 1 Si) to surface Ta (which had 5 N among its neighbours), 2.43 Å", "adsorbate N (which had bonds to 2 C and 1 Si) to surface Ta (which had 5 N among its neighbours), 2.43 Å"], "energy_from_the_same_zero_eV": -1.98}, {"binding": "It is split into C6H18N3Si (bonded to the surface's N and Ta) and H (bonded to the surface's Ta). Within the adsorbate 1 Si–H bond opened.", "energy_from_the_same_zero_eV": -2.19}], "structure": {"about": "In Å, from the slab's nearest atom, with z along the outward normal.", "cell_ang": [[12.409, 0.0, 0.0], [0.0, 12.409, 0.0], [0.0, 0.0, 26.0]], "adsorbate": ["Si 0.50 0.50 1.65", "H 1.55 1.56 1.20", "C 1.62 1.66 3.96", "N 0.69 0.71 3.38", "C -0.08 0.03 4.40", "H 1.10 2.44 4.54", "H 2.20 2.16 3.18", "H 2.33 1.17 4.64", "H -0.76 -0.70 3.95", "H -0.68 0.73 5.00", "H 0.57 -0.52 5.10", "C 2.98 -0.90 2.11", "N 1.65 -1.09 1.51", "C 1.03 -2.23 2.21", "H 3.47 -0.02 1.68", "H 3.61 -1.78 1.92", "H 2.89 -0.77 3.19", "H 1.57 -3.16 1.97", "H -0.01 -2.36 1.90", "H 1.07 -2.08 3.29", "C -1.01 2.92 2.15", "N -1.14 1.61 1.50", "C -2.30 0.95 2.12", "H -0.11 3.43 1.81", "H -0.96 2.80 3.24", "H -1.88 3.55 1.92", "H -2.22 0.95 3.21", "H -3.23 1.47 1.85", "H -2.39 -0.09 1.77"], "nearest_atoms_of_the_slab": ["N 0.00 0.00 0.00", "Ta 1.55 1.55 -0.85", "Ta -1.32 1.59 -0.78", "Ta 1.57 -1.34 -0.77", "N 0.15 3.25 -0.65", "N 3.24 0.11 -0.81", "N 0.13 -3.01 -0.62", "N -3.03 0.10 -0.78", "N -2.97 3.22 -0.77", "N 3.22 -2.99 -0.78", "N 3.22 3.20 -0.80", "Ta 4.89 -1.56 -0.90", "Ta -4.67 1.74 -0.91", "Ta -1.35 -1.38 -0.92", "Ta -1.33 4.86 -0.92", "Ta 1.53 -4.66 -0.89", "Ta 4.90 1.77 -0.89", "Ta 1.53 4.90 -0.90", "N 0.08 6.31 -0.20", "N 6.29 0.11 -0.58", "N 6.34 -3.00 -0.21", "Ta -4.67 -1.53 -0.90", "Ta -1.33 -4.63 -0.91", "N -2.96 -2.98 -0.78"]}}, "as_the_other_functionals_relaxed_it": {"rev-vdW-DF2": {"lattice_longer_by_percent": 0.4, "bond_from_its_N_to_Ta_ang": 2.3}, "vdW-DF2": {"lattice_longer_by_percent": 2.9, "bond_from_its_N_to_Ta_ang": 2.33, "note": "Relaxed again without the adsorbate, its slab ended 0.05 eV below its first form in this functional, and its energies count from that lower one."}}, "orbital_levels_from_the_vacuum_eV": {"about": "An empty level within 1.2 eV of the vacuum is left out.", "r²SCAN+rVV10": {"free_adsorbate": {"highest_filled": -4.91}}}, "runs_below": "They are those on the slab with its adsorbate, and any that ran out of memory. The references' had like inputs, and are left out with their warnings. The first steps were stopped after six on purpose, which the DFT code can call a failure.", "run_times": ["run in the DFT code that needed more memory, 13 runs: 126 to 386 s each on 8 vCPUs (AMD EPYC).", "relaxations with a learned potential, and not DFT (125 atoms): 45 s on one shared H100.", "search for poses with the learned potential PET-MAD-S 1.6.0 and D3 (125 atoms): 1,300 s on 16 vCPUs (AMD EPYC).", "r²SCAN+rVV10 first steps from several poses in the DFT code, 3 runs (125 atoms): 1,507 to 3,291 s each on 16 vCPUs (AMD EPYC, Intel Xeon).", "r²SCAN+rVV10 relaxation, 3 runs (125 atoms): 1,032 to 1,759 s each on 16 vCPUs (AMD EPYC).", "r²SCAN+rVV10 single point, 3 runs (125 atoms): 504 to 924 s each on 16 vCPUs (AMD EPYC).", "rev-vdW-DF2 relaxation (125 atoms): 550 s on 16 vCPUs (AMD EPYC).", "rev-vdW-DF2 single point (125 atoms): 189 s on 16 vCPUs (AMD EPYC).", "vdW-DF2 relaxation (125 atoms): 2,607 s on 16 vCPUs (Intel Xeon).", "vdW-DF2 single point (125 atoms): 220 s on 16 vCPUs (AMD EPYC)."]}